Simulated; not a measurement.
{"formula": "V4Mn3Ga", "space_group": "Pmmm", "property": "optical response and colour of a metal", "method": {"name": "r²SCAN", "program": "dft", "known_error": "In our tests on 21 metals, its reflectance near 633 nm missed the measured one by 4 percentage points in the median, but by 19 to 28 in copper, TiN and AuAl₂, and in an earlier test by 38 in VN."}, "notes": ["The spectrum is that of independent particles, without local fields or spin–orbit coupling. The free electrons' damping isn't calculated, but taken as 0.1 eV. The transitions between bands are smeared by 0.1 eV, and their lifetimes, which would smooth peaks and dips, are left out.", "A reflectance is a flat surface's at normal incidence, and the colour is that of its mirror reflection in daylight. They and ε are means over polarisations. The film is free-standing and has that mean ε, and the sunlight is AM1.5G. The sphere is far smaller than the wavelength, and a value for a range is a mean over photon energy. The dip is the lowest clear local minimum from 390 to 750 nm, and its place is only rough.", "These are the figures of the magnetic order that is given, and can change much with that order. The plasma energy and colour can be far off if the moments are false.", "The lowest plasmon is taken as the first energy at which ε₁ rises through zero with an ε₂ under 2, or under 5 if that zero is sharp. The strongest peak of energy loss can lie far higher. Over 8 eV ε₁ often grazes zero, so the plasmon can be many eV wide, and another zero could have counted. Its energy hasn't been tested against measurement.", "The remaining notes are on the crystal's structure and ground state.", "r²SCAN can give a metal moments that are too large, or that the real one lacks, and can choose the wrong order.", "r²SCAN's large moments on V made several metals' volumes over 5% too large in our tests."], "values": {"unscreened_plasma_energy_of_free_electrons_eV": 3.77, "least_unscreened_plasma_energy_over_polarisations_eV": 3.21, "polarisation_of_plasmon_and_onset": "along a", "lowest_plasmon_eV": 15.89, "interband_onset_eV": null, "reflectance_percent": {"450 nm": 50, "550 nm": 48, "633 nm": 49, "650 nm": 49}, "permittivity_at_633_nm": {"ε1": 5.7, "ε2": 19}, "dip_in_reflectance": {"wavelength_nm": 570, "reflectance_percent": 47}, "interband_ε2": {"0.5 eV": 61, "0.75 eV": 38, "1 eV": 28, "1.25 eV": 22, "1.5 eV": 18, "2 eV": 18, "3 eV": 21, "5 eV": 8.7}, "colour_CIELAB": {"L*": 75, "a*": 1, "b*": -2, "C*": 2}, "sunlight_absorbed_by_an_opaque_piece_percent": 46, "daylight_through_a_10_nm_film_percent": 24, "width_of_hyperbolic_range_eV": 0.0, "absorption_of_a_small_sphere_in_water_um2_per_um3": {"400 to 700 nm": 11, "700 to 1350 nm": 6.1}, "mean_interband_ε2_from_800_to_2500_nm": 31}, "structure": {"cell": {"a": 3.042, "b": 4.253, "c": 8.48}, "sites": [["V", "1a", 0, 0, 0], ["V", "1c", 0, 0, 0.5], ["V", "2r", 0, 0.5, 0.2438], ["Mn", "1f", 0.5, 0.5, 0], ["Mn", "2s", 0.5, 0, 0.2502], ["Ga", "1h", 0.5, 0.5, 0.5]], "relaxed_in": "r²SCAN", "starting_structure": "a calculated one from the Alexandria database"}, "ground_state": {"method": "r²SCAN", "program": "dft", "energy_above_hull_meV_per_atom": 60, "magnetic_order": "ferrimagnetic"}, "notes_on_the_results": {"notes": ["The free electrons' plasma energy is 3.77 eV (4.3 along a, 3.7 along b and 3.2 along c). The plasmon is given for light polarised along a, where the crystal conducts best. That polarisation's ε₁ first rises through zero at 1.14 eV, but with an ε₂ of 17 that is too damped to count as a plasmon. The lowest zero that is sharp, or has little loss, is the plasmon at 15.89 eV.", "For light polarised along a, the ε₂ of the transitions between bands is already over 1 at 0.3 eV, the lowest energy that is looked at, so no onset is given. A clear window, in which it stays under 1 just above the plasmon, is looked for only where the plasmon lies under 5 eV.", "At 633 nm, depending on the polarisation, it reflects 46% along a, 52% along b and 48% along c, a contrast of 6 points.", "The absorption of a small sphere of it in water has no strong, clear peak between 0.5 and 5 eV, but rises to 60 μm² per μm³ by 5 eV. The sphere's plasmon needs ε₁ near −3.5 and a small ε₂.", "From 1.15 eV to 1.48 eV, ε₁ is negative for one polarisation and positive for another, and that is the widest of several such stretches. But to count as hyperbolic it has to be larger in size than ε₂ in both, and no such range is 0.05 eV wide. Within that stretch it comes nearest at 1.32 eV, where ε is 6.1 + 18i along a, −1.4 + 19i along b and −5.9 + 24i along c."]}, "run_times": {"this_property": ["r²SCAN single point with independent-particle optics (8 atoms, 800 k-points, 400-point k-mesh for the optics, 128 bands, k·p interpolation between the k-points, spin-polarised): 40 s on 16 vCPUs (AMD EPYC)."]}}